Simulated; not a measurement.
{"formula": "Ti2NiIr2CuGa2", "space_group": "P-4m2", "property": "plasma frequency and Fermi velocity", "method": {"name": "r²SCAN", "program": "The DFT code and BoltzTraP2 26.3.1", "known_error": "In our tests on 28 metals, its plasma frequencies missed the measured ones by 13% in the median and were mostly too high, most of all in the magnets Fe and FeSn, at 1.7 and 2.6 times the measured."}, "notes": ["BoltzTraP2 interpolated the bands from 8192 irreducible k-points. The sums over the Fermi surface are at 300 K, without spin–orbit coupling. The plasma frequency is Drude's, unscreened. All electrons are taken to have one mean free path λ, which isn't calculated. Correlations that make electrons heavier are left out.", "These are the figures of the magnetic order that is given, and can change much with that order."], "caution": "The crystal's structure or ground state is in some doubt; see the notes after the results.", "structure": {"cell": {"a": 4.261, "c": 6.07}, "sites": [["Ti", "2g", 0, 0.5, 0.2475], ["Ni", "1a", 0, 0, 0], ["Ir", "1b", 0.5, 0.5, 0], ["Ir", "1d", 0, 0, 0.5], ["Cu", "1c", 0.5, 0.5, 0.5], ["Ga", "2g", 0, 0.5, 0.7504]], "relaxed_in": "r²SCAN", "starting_structure": "a calculated one from the Open Quantum Materials Database"}, "values": {"plasma_frequency_eV": 2.51, "rms_fermi_velocity_1e5_m_per_s": 2.76, "resistivity_times_mean_free_path_1e-16_ohm_m2": 23.4, "lowest_plasma_frequency_eV": 2.27, "highest_plasma_frequency_eV": 2.62, "resistivity_times_mean_free_path_along_best_axis_1e-16_ohm_m2": 22.0, "resistivity_times_mean_free_path_along_worst_axis_1e-16_ohm_m2": 26.9}, "ground_state": {"method": "r²SCAN", "program": "dft", "energy_above_hull_meV_per_atom": 58, "magnetic_order": "antiferromagnetic"}, "notes_on_the_results": {"notes": ["The plasma frequency is 2.62 eV in the ab plane and 2.27 along c, with a root mean square of 2.51. On their own k-mesh, these sums have 0.43 states per eV and atom at the Fermi level.", "The resistivity times λ is 22.0 × 10⁻¹⁶ Ω m² in the ab plane and 26.9 along c, with a harmonic mean of 23.4.", "The remaining notes are on the crystal's structure and ground state.", "Only some starts reach its moments, and DFT often gives such a metal moments that the real one lacks, so this one's may not be real."]}, "run_times": {"this_property": ["r²SCAN single point with band energies, 37 runs (16 atoms, 384 k-points, spin-polarised): from 67 s (bands at 64 k-points) to 3.0 min (bands at 431 k-points) on 16 vCPUs (AMD EPYC), summing to 85 min.", "BoltzTraP2, band interpolation and Boltzmann transport, 5 runs (16 atoms, 14 bands): from 6 s (64 irreducible k-points) to 79 s (2,912 irreducible k-points) on 4 vCPUs (AMD EPYC), summing to 1.9 min.", "BoltzTraP2, band interpolation and Boltzmann transport (16 atoms, 14 bands, 8,192 irreducible k-points): 3.3 min on 32 vCPUs (AMD EPYC).", "Together these used 25 vCPU-hours."]}}